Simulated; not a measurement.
{"formula": "Ca2AgSb", "space_group": "Fm-3m", "property": "optical response and colour of a metal", "method": {"name": "r²SCAN+rVV10", "program": "dft", "known_error": "In our tests on 21 metals, its reflectance near 633 nm missed the measured one by 4 percentage points in the median, but by 19 to 28 in copper, TiN and AuAl₂, and in an earlier test by 38 in VN."}, "notes": ["The spectrum is that of independent particles, without local fields or spin–orbit coupling. The free electrons' damping isn't calculated, but taken as 0.1 eV. The transitions between bands are smeared by 0.1 eV, and their lifetimes, which would smooth peaks and dips, are left out.", "A reflectance is a flat surface's at normal incidence, and the colour is that of its mirror reflection in daylight. They and ε are means over polarisations. The film is free-standing and has that mean ε, and the sunlight is AM1.5G. The sphere is far smaller than the wavelength, and a value for a range is a mean over photon energy. The dip is the lowest clear local minimum from 390 to 750 nm, and its place is only rough.", "r²SCAN+rVV10 puts the filled d bands of Ag too high, so any transitions from them begin too low, in a true metal by some tenths of an eV."], "caution": "Some of these results are doubtful; see the notes after them.", "structure": {"cell": {"a": 7.476}, "sites": [["Ca", "8c", 0.25, 0.25, 0.25], ["Ag", "4a", 0, 0, 0], ["Sb", "4b", 0.5, 0.5, 0.5]], "relaxed_in": "r²SCAN+rVV10", "starting_structure": "a calculated one from the Alexandria database"}, "values": {"unscreened_plasma_energy_of_free_electrons_eV": null, "lowest_plasmon_eV": null, "interband_onset_eV": null, "reflectance_percent": {"450 nm": 46, "550 nm": 36, "633 nm": 39, "650 nm": 40}, "permittivity_at_633_nm": {"ε1": 2.1, "ε2": 10}, "dip_in_reflectance": {"wavelength_nm": 550, "reflectance_percent": 36}, "interband_ε2": {"0.5 eV": 76, "0.75 eV": 71, "1 eV": 31, "1.25 eV": 17, "1.5 eV": 12, "2 eV": 10, "3 eV": 14, "5 eV": 3.9}, "colour_CIELAB": {"L*": 68, "a*": 4, "b*": -9, "C*": 10}, "sunlight_absorbed_by_an_opaque_piece_percent": 49, "daylight_through_a_10_nm_film_percent": 39, "absorption_of_a_small_sphere_in_water_um2_per_um3": {"400 to 700 nm": 17, "700 to 1350 nm": 9.3}, "mean_interband_ε2_from_800_to_2500_nm": 39}, "ground_state": {"method": "r²SCAN+rVV10", "program": "dft", "energy_above_hull_meV_per_atom": 106, "magnetic_order": "none"}, "notes_on_the_results": {"notes": ["In this method it is a semimetal, whose few free carriers depend on how the Fermi level is smeared. Their plasma energy comes out about 0.8 eV, which is too rough to count as a value, and the plasmon gets none either.", "Up to 8 eV, the mean ε₂ of the transitions between bands has local peaks of 76 at 0.6 eV, 16 at 2.8 eV, 6.1 at 6.0 eV and 3.3 at 7.5 eV. It is already over 1 at 0.3 eV, the lowest energy that is looked at, so no onset is given.", "Between 0.5 and 5 eV, a small sphere of it in water absorbs with its most prominent peak at 4.71 eV, where its cross-section for each volume is 100 μm² per μm³ and ε is −1.5 + 4.1i. The sphere's plasmon needs ε₁ near −3.5 and a small ε₂.", "The remaining notes are on the crystal's structure and ground state.", "The ground state's bands, in r²SCAN+rVV10, touch or overlap only slightly, and that functional can close a real gap."]}, "run_times": {"this_property": ["r²SCAN+rVV10 single point with independent-particle optics (4 atoms, 8×8×8 k-mesh, 40 empty bands, k·p interpolation between the k-points): 1.9 min on 4 vCPUs (AMD EPYC)."]}}